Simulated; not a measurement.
{"formula": "V3NiRu2", "space_group": "Cmmm", "property": "orbital make-up of the electronic states", "method": {"name": "r²SCAN, with Löwdin's projections of the states", "program": "our DFT code", "known_error": "In our tests on 61 crystals, our DFT code and VASP agreed within 0.05 eV on a centre and 1 point on a share nine times in ten, but another choice of orbitals often changes a share by 10 to 60% of itself, and typically moves a centre by 0.1 eV, or by 0.3 for an early metal's d and 0.7 for a metal's p."}, "notes": ["Our DFT code projects the states on free atoms' orbitals, made orthogonal by Löwdin's method, and our own script averages over energy, so counts and shares are approximate.", "A shell's centre is the mean energy of the middle 80% of its filled states, over all its element's atoms, and its marks are the means around their 10% and 90% points. Its count includes its share of the bonds, so a formally empty shell has one too.", "Energies are from the Fermi level, and states are counted down to −12 eV, or −17 for V 3d. A shell may have gaps between its marks, so its centre is a mean and needn't be a level. Weight in a distant band can pull a mark far out, and the centre too.", "Densities of states are of both spins, and are converged to about 5%, except beside narrow peaks and in dips. Those at the Fermi level are averaged over about 0.1 eV, so beside a steep edge they take in its tail.", "The rest of the states lies in shells that aren't named, such as most elements' outer s, or in no orbital, as between the atoms. Most metals' empty p shells aren't projected on, so their neighbours' counts and shares take in part of that weight.", "The remaining notes are on the crystal's structure and ground state.", "r²SCAN can give a metal moments that are too large, or that the real one lacks, and can choose the wrong order."], "structure": {"cell": {"a": 4.186, "b": 12.789, "c": 5.823}, "sites": [["V", "4k", 0, 0, 0.2598], ["V", "8n", 0, 0.324, 0.2271], ["Ni", "4i", 0, 0.1428, 0], ["Ru", "2b", 0.5, 0, 0], ["Ru", "2c", 0.5, 0, 0.5], ["Ru", "4j", 0, 0.1672, 0.5]], "relaxed_in": "r²SCAN", "starting_structure": "a calculated one from the Alexandria database"}, "values": {"filled_shells": {"V 3d": {"electrons_per_atom": 3.8, "centre_eV": -2.62, "lower_mark_eV": -4.9, "upper_mark_eV": -0.6}, "Ni 3d": {"electrons_per_atom": 8.7, "centre_eV": -2.9, "lower_mark_eV": -4.4, "upper_mark_eV": -1.3}, "Ru 4d": {"electrons_per_atom": 7.3, "centre_eV": -3.51, "lower_mark_eV": -5.2, "upper_mark_eV": -1.7}}, "states_at_the_fermi_level_per_eV_per_atom": 0.73, "mean_states_per_eV_per_atom_in_ranges_from_the_fermi_level": {"−1.5 to 0 eV": 0.7, "−0.3 to 0 eV": 0.54, "0 to 0.3 eV": 1.22, "0 to 1.5 eV": 1.73}, "shares_at_the_fermi_level_percent": {"V 3d": 67, "Ru 4d": 16, "Ni 3d": 10, "the rest": 7}, "states_at_the_fermi_level_per_eV_per_atom_of_its_element": {"V 3d": 0.99, "Ni 3d": 0.45, "Ru 4d": 0.35}}, "ground_state": {"method": "r²SCAN", "program": "our DFT code", "energy_above_hull_meV_per_atom": 79, "magnetic_order": "antiferromagnetic"}, "notes_on_the_results": {"notes": ["Within 1.5 eV of the Fermi level the density of states, per eV and atom and averaged over about 0.1 eV, is highest (2.06) at +1.00 eV. Within 1.5 eV of the Fermi level it is lowest (0.37) at −0.35 eV."]}, "run_times": {"this_property": ["Our DFT code, r²SCAN single point with density of states (24 atoms, 243 k-points, 1,734-point k-mesh for the density of states, spin-polarised): 2.8 min on 16 vCPUs (AMD EPYC)."]}}